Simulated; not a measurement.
{"formula": "Mg3Co2Ga", "space_group": "Fd-3m", "property": "plasma frequency and Fermi velocity", "method": {"name": "r²SCAN", "program": "The DFT code and BoltzTraP2 26.3.1", "known_error": "In our tests on 28 metals, its plasma frequencies missed the measured ones by 13% in the median and were mostly too high, most of all in the magnets Fe and FeSn, at 1.7 and 2.6 times the measured."}, "notes": ["BoltzTraP2 interpolated the bands from 417 irreducible k-points. The sums over the Fermi surface are at 300 K, without spin–orbit coupling, averaged over magnetic domains. The plasma frequency is Drude's, unscreened. All electrons are taken to have one mean free path λ, which isn't calculated. Correlations that make electrons heavier are left out.", "These are the figures of the magnetic order that is given, and can change much with that order.", "The remaining notes are on the crystal's structure and ground state.", "r²SCAN puts the magnetic metals Cr, Fe and Co too low in energy beside many of their compounds, so one that has been made can seem unstable, most of all where that element is among its competing phases.", "r²SCAN can give a metal moments that are too large, or that the real one lacks, and can choose the wrong order."], "caution": "The crystal's structure or ground state is in some doubt; see the notes after the results.", "structure": {"origin_choice": 2, "cell": {"a": 11.515}, "sites": [["Mg", "48f", 0.4288, 0.125, 0.125], ["Co", "32e", 0.2033, 0.2033, 0.2033], ["Ga", "16c", 0, 0, 0]], "relaxed_in": "r²SCAN", "starting_structure": "a guess, made by putting other elements into another crystal's structure, and relaxing or resizing it with learned potentials"}, "values": {"plasma_frequency_eV": 1.76, "rms_fermi_velocity_1e5_m_per_s": 2.16, "resistivity_times_mean_free_path_1e-16_ohm_m2": 40.8, "spin_polarisation_of_current_percent": 68}, "ground_state": {"method": "r²SCAN", "program": "dft", "energy_above_hull_meV_per_atom": 52, "magnetic_order": "ferrimagnetic"}, "notes_on_the_results": {"notes": ["The mean plasma frequency is 1.61 eV for the majority spin and 0.71 eV for the minority spin, which add in squares. In these sums the two spins have 0.24 and 0.16 states per eV and atom, with root-mean-square velocities of 2.55 and 1.37 × 10⁵ m/s. With one relaxation time, the current's spin polarisation is 68%, in favour of the majority spin.", "The remaining notes are on the crystal's structure and ground state.", "In its magnetic order, a distortion strains the crystal by up to 1.2% and shifts atoms by up to 0.05 Å, which is averaged out in the structure that is given."]}, "run_times": {"this_property": ["r²SCAN single point with band energies, 8 runs (24 atoms, 6×6×6 k-mesh, spin-polarised): from 61 s (bands at 208 k-points) to 4.1 min (bands at 320 k-points) on 16 vCPUs, summing to 19 min.", "BoltzTraP2, band interpolation and Boltzmann transport, 4 runs (24 atoms, 20 bands): from 4 s (32 irreducible k-points) to 9 s (417 irreducible k-points) on 4 vCPUs (AMD EPYC), summing to 22 s.", "Together these used 5.0 vCPU-hours."]}}